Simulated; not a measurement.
{"formula": "Sc3Co2Pt", "space_group": "P4/mmm", "property": "orbital make-up of the electronic states", "method": {"name": "r²SCAN, with Löwdin's projections of the states", "program": "our DFT code", "known_error": "In our tests on 61 crystals, our DFT code and VASP agreed within 0.05 eV on a centre and 1 point on a share nine times in ten, but another choice of orbitals often changes a share by 10 to 60% of itself, and typically moves a centre by 0.1 eV, or by 0.3 for an early metal's d and 0.7 for a metal's p."}, "notes": ["Our DFT code projects the states on free atoms' orbitals, made orthogonal by Löwdin's method, and our own script averages over energy, so counts and shares are approximate.", "A shell's centre is the mean energy of the middle 80% of its filled states, over all its element's atoms, and its marks are the means around their 10% and 90% points. Its count includes its share of the bonds, so a formally empty shell has one too.", "Energies are from the Fermi level, and states are counted down to −12 eV, or −17 for Sc 3d. A shell may have gaps between its marks, so its centre is a mean and needn't be a level. Weight in a distant band can pull a mark far out, and the centre too.", "Densities of states are of both spins, and are converged to about 5%, except beside narrow peaks and in dips. Those at the Fermi level are averaged over about 0.1 eV, so beside a steep edge they take in its tail.", "The rest of the states lies in shells that aren't named, such as most elements' outer s, or in no orbital, as between the atoms. Most metals' empty p shells aren't projected on, so their neighbours' counts and shares take in part of that weight.", "The d shell of Sc is wide enough to take in part of the neighbours' states, so its weight in the filled states and at the Fermi level can be too high.", "These states are calculated without spin–orbit coupling, which would split Pt 5d.", "The remaining notes are on the crystal's structure and ground state.", "r²SCAN puts the magnetic metals Cr, Fe and Co too low in energy beside many of their compounds, so one that has been made can seem unstable, most of all where that element is among its competing phases.", "r²SCAN can give a metal moments that are too large, or that the real one lacks, and can choose the wrong order."], "values": {"filled_shells": {"Sc 3d": {"electrons_per_atom": 1.9, "centre_eV": -2.06, "lower_mark_eV": -4.3, "upper_mark_eV": -0.6}, "Co 3d": {"electrons_per_atom": 7.9, "centre_eV": -1.83, "lower_mark_eV": -3.0, "upper_mark_eV": -0.9}, "Pt 5d": {"electrons_per_atom": 9.0, "centre_eV": -3.84, "lower_mark_eV": -4.9, "upper_mark_eV": -2.3}}, "states_at_the_fermi_level_per_eV_per_atom": 0.34, "mean_states_per_eV_per_atom_in_ranges_from_the_fermi_level": {"−1.5 to 0 eV": 1.05, "−0.3 to 0 eV": 0.33, "0 to 0.3 eV": 0.36, "0 to 1.5 eV": 0.55}, "shares_at_the_fermi_level_percent": {"Sc 3d": 46, "Co 3d": 12, "Pt 5d": 7, "the rest": 35}, "states_at_the_fermi_level_per_eV_per_atom_of_its_element": {"Sc 3d": 0.32, "Co 3d": 0.12, "Pt 5d": 0.13}}, "structure": {"cell": {"a": 3.201, "c": 9.543}, "sites": [["Sc", "1a", 0, 0, 0], ["Sc", "2g", 0, 0, 0.3236], ["Co", "2h", 0.5, 0.5, 0.1668], ["Pt", "1d", 0.5, 0.5, 0.5]], "relaxed_in": "r²SCAN", "starting_structure": "a calculated one from the Alexandria database"}, "ground_state": {"method": "r²SCAN", "program": "our DFT code", "energy_above_hull_meV_per_atom": 13, "magnetic_order": "ferromagnetic"}, "notes_on_the_results": {"notes": ["Within 1.5 eV of the Fermi level the density of states, per eV and atom and averaged over about 0.1 eV, is highest (1.74) at −0.90 eV. Within 1.5 eV of the Fermi level it is lowest (0.32) at −0.20 eV."]}, "run_times": {"this_property": ["Our DFT code, r²SCAN single point with density of states (6 atoms, 484 k-points, 2,800-point k-mesh for the density of states, spin-polarised): 20 s on 16 vCPUs (AMD EPYC)."]}}